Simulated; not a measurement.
{"material": "amorphous Sb₂₉Ge₂₁S₅₀", "family": "selector and phase-change alloys", "design": {"base": "S", "second": "Ge", "second_percent": 21, "third": "Sb", "third_percent": 29, "fourth": null, "fourth_percent": 0}, "nominal_atomic_percent": {"Ge": 21.0, "S": 50.0, "Sb": 29.0}, "method": "One cell of this glass, which learned potentials quenched from the melt and DFT then relaxed. One cell's values scatter about the glass's. The melts were cooled under a load, which was chosen to bring six trial glasses near their measured densities. So fast a quench leaves more disorder than a real glass has, and the composition may really crystallise or unmix. VASP then calculated the cells in r²SCAN+rVV10 at one k-point, without spin. A cell counts as relaxed if no force is over 0.15 eV/Å. A learned potential proposes how the ions follow a strain or a field, and directions in which it slides are pinned. That can leave one cell's modulus a fifth too high. The moduli are Voigt's averages, an upper bound. Neighbours are counted within 0.4 Å of the sum of their covalent radii but not across four-membered rings, and their means are over the atoms. The mean bond length averages each kind of bond's median. The formation energy is from the elements' crystals and molecules, whose runs had their own cutoff and k-meshes, with no correction. The electrons' responses are plain r²SCAN's. The spectrum is of independent electrons on a finer mesh, with the empty bands raised by HSE06's shift. Tauc's line is fitted where α is 100,000 to 400,000 per cm. The index is at 1550 nm, from that spectrum alone. The index leaves out the defects' absorption, below the Tauc gap or under 0.25 eV in r²SCAN. A nearly gapless cell's index can be a fifth from the others'.", "check_against_measurements": {"summary": "Against measurements on chalcogenide films and glasses, this method's mean error, and its root-mean-square error in a change, were: density 3% low and 4% (32 cases, and 1 with no value); Young's modulus 14% low and 20% (32 cases); index 7% high and 11% (18 cases); dielectric constant κ 4% high and 24% (8 cases, and 2 with no value); Tauc gap 22% low and 29% (27 cases). Over amorphous materials of all sorts, they were 1% high and 2% for 50 bond lengths, and 1% high and 13% for 53 coordination numbers. Between like materials the Tauc gap did no better than predicting no change. There were too few cases to judge dielectric constant κ. No formation energy or thermal conductivity was compared.", "properties": {"density": {"bar": "met", "least_change_taken_as_resolved": "10%"}, "Young's modulus": {"bar": "missed, with an error in a change of 20%, against a bar of 13% and 44% for predicting no change", "least_change_taken_as_resolved": "22%"}, "refractive index": {"bar": "missed, with an error in a change of 11%, against a bar of 3.5% and 22% for predicting no change", "least_change_taken_as_resolved": "13%"}, "mean bond length": {"bar": "missed, with an error in a change of 2.7% among films, against a bar of 2% and 22% for predicting no change", "least_change_taken_as_resolved": "4%"}, "mean coordination number": {"bar": "missed, with an error in a change of 13% (15% among films), against a bar of 10% and 69% for predicting no change", "least_change_taken_as_resolved": "17%"}}, "failed": {"Tauc gap, between like materials": "an error in a change of 29%, against a bar of 9% and 24% for predicting no change"}}, "atoms_in_the_cell": {"Ge": 21, "S": 51, "Sb": 30}, "density_g_per_cm3": 4.115, "youngs_modulus_gpa": 23.915, "mean_coordination": 2.706, "mean_bond_length_angstrom": 2.459, "formation_energy_ev_per_atom": -0.166, "bulk_modulus_gpa": 19.829, "shear_modulus_gpa": 9.205, "failures": [], "structure_from_the_learned_potential": {"cubic_cell_side_angstrom": 13.956, "positions_angstrom": {"Ge": [[9.511, 2.047, 11.637], [6.169, 1.364, 3.476], [12.784, 4.384, 3.414], [2.768, 11.645, 3.016], [10.323, 12.639, 10.085], [3.909, 3.262, 9.843], [4.673, 0.011, 10.372], [0.472, 3.268, 6.199], [0.728, 13.566, 1.355], [10.649, 1.345, 8.319], [8.653, 13.012, 2.784], [7.735, 9.485, 12.156], [4.14, 7.297, 6.393], [0.717, 11.598, 4.433], [2.261, 0.556, 7.751], [9.703, 12.6, 6.139], [12.538, 0.619, 13.101], [2.601, 4.834, 4.847], [9.415, 4.549, 9.092], [7.404, 3.985, 2.658], [2.954, 6.592, 10.006]], "S": [[2.559, 7.792, 8.046], [4.561, 5.193, 5.858], [11.064, 3.398, 2.332], [7.512, 7.224, 12.311], [12.438, 3.1, 5.267], [8.529, 12.794, 12.698], [9.98, 0.875, 6.249], [5.534, 13.163, 8.466], [4.783, 9.739, 10.334], [2.124, 2.637, 4.788], [10.894, 7.006, 1.437], [2.858, 13.693, 2.061], [10.231, 6.618, 9.608], [3.152, 3.937, 13.215], [12.866, 12.596, 12.051], [0.559, 13.709, 5.157], [5.2, 6.412, 1.138], [7.914, 12.244, 4.888], [11.783, 2.283, 11.824], [13.758, 4.742, 0.114], [8.154, 4.241, 0.575], [11.31, 0.237, 0.896], [2.44, 5.473, 2.738], [7.821, 4.421, 7.665], [0.569, 2.179, 8.121], [0.627, 1.247, 13.731], [8.926, 0.832, 9.739], [7.584, 5.89, 3.799], [11.481, 11.346, 5.626], [9.952, 9.597, 12.393], [8.751, 10.793, 1.75], [2.452, 0.146, 10.15], [8.206, 2.228, 3.824], [0.946, 10.239, 6.219], [1.055, 5.435, 10.175], [5.007, 0.589, 5.205], [5.291, 3.171, 2.489], [4.58, 11.358, 4.303], [12.108, 13.918, 9.181], [6.295, 13.587, 2.023], [0.079, 8.908, 10.297], [0.933, 5.477, 6.191], [4.769, 5.312, 9.533], [8.76, 4.091, 11.196], [11.3, 3.45, 8.546], [9.412, 11.63, 8.113], [2.965, 8.126, 4.732], [5.59, 2.051, 10.792], [5.228, 12.879, 12.212], [3.894, 2.426, 7.73], [5.919, 8.523, 6.662]], "Sb": [[0.776, 8.197, 2.135], [1.003, 3.572, 2.02], [1.108, 6.802, 13.612], [3.447, 10.254, 8.308], [0.714, 11.57, 13.482], [9.279, 8.298, 6.256], [9.541, 5.561, 5.292], [10.367, 11.588, 13.826], [1.691, 3.343, 11.326], [4.878, 9.07, 3.468], [11.774, 6.852, 3.733], [8.442, 1.017, 13.878], [1.433, 11.269, 10.117], [6.595, 10.221, 0.54], [6.136, 1.331, 7.266], [3.571, 7.973, 12.165], [12.801, 7.894, 12.266], [12.94, 0.373, 3.26], [13.718, 11.835, 7.745], [7.149, 10.23, 9.656], [7.533, 7.564, 8.434], [11.972, 9.979, 9.195], [10.73, 4.768, 0.376], [5.515, 0.981, 13.622], [3.11, 9.693, 1.251], [11.607, 7.496, 7.718], [12.203, 11.524, 3.299], [5.098, 5.554, 12.75], [7.449, 7.387, 0.853], [12.834, 9.699, 0.573]]}}, "structure_relaxed_by_dft": {"cubic_cell_side_angstrom": 14.009, "positions_angstrom": {"Ge": [[9.613, 2.086, 11.693], [6.063, 1.295, 3.513], [12.762, 4.383, 3.649], [2.745, 11.744, 3.097], [10.32, 12.794, 10.004], [4.115, 3.307, 9.87], [4.713, 13.989, 10.435], [0.563, 3.297, 6.321], [0.678, 13.64, 1.344], [10.665, 1.456, 8.315], [8.631, 13.112, 2.7], [7.797, 9.316, 12.215], [4.149, 7.387, 6.334], [0.669, 11.689, 4.454], [2.397, 0.63, 7.767], [9.736, 12.787, 6.09], [12.628, 0.669, 13.074], [2.619, 4.845, 4.822], [9.355, 4.577, 9.181], [7.308, 3.915, 2.679], [3.21, 6.691, 10.13]], "S": [[2.701, 7.863, 8.12], [4.597, 5.285, 5.8], [10.967, 3.435, 2.641], [7.674, 7.061, 12.484], [12.541, 3.064, 5.49], [8.568, 12.892, 12.655], [9.953, 1.031, 6.241], [5.572, 13.184, 8.517], [4.872, 10.198, 10.187], [2.18, 2.638, 4.887], [10.952, 6.978, 1.591], [2.788, 13.801, 2.147], [10.049, 6.733, 9.645], [3.199, 3.842, 13.322], [12.839, 12.663, 12.049], [0.444, 13.787, 5.222], [5.235, 6.369, 1.249], [7.944, 12.406, 4.835], [11.877, 2.305, 11.746], [13.548, 4.594, 0.274], [8.059, 4.094, 0.639], [11.352, 0.447, 0.802], [2.345, 5.403, 2.697], [7.751, 4.335, 7.782], [0.723, 2.257, 8.259], [0.714, 1.194, 13.684], [8.959, 0.913, 9.777], [7.563, 5.816, 3.845], [11.451, 11.442, 5.569], [10.02, 9.628, 12.423], [8.732, 10.832, 1.684], [2.504, 0.109, 10.161], [8.084, 2.15, 3.891], [0.773, 10.203, 6.153], [1.303, 5.514, 10.291], [4.97, 0.492, 5.272], [5.153, 3.123, 2.616], [4.587, 11.375, 4.324], [12.139, 0.04, 9.068], [6.215, 13.605, 1.99], [0.027, 8.877, 10.221], [0.978, 5.513, 6.211], [4.987, 5.363, 9.606], [8.798, 4.111, 11.314], [11.289, 3.578, 8.597], [9.31, 11.84, 8.027], [2.906, 8.184, 4.682], [5.696, 2.003, 10.863], [5.184, 12.919, 12.32], [4.108, 2.464, 7.765], [5.904, 8.681, 6.579]], "Sb": [[0.839, 8.275, 1.972], [0.792, 3.506, 2.122], [1.49, 6.702, 13.614], [3.513, 10.351, 8.169], [0.659, 11.622, 13.49], [9.223, 8.294, 6.207], [9.554, 5.543, 5.305], [10.373, 11.666, 13.802], [1.866, 3.34, 11.32], [4.806, 9.098, 3.366], [11.84, 6.902, 3.884], [8.503, 1.057, 13.918], [1.443, 11.116, 10.114], [6.637, 10.204, 0.468], [6.271, 1.24, 7.248], [3.799, 8.019, 12.336], [13.158, 7.716, 12.28], [12.915, 0.4, 3.256], [13.714, 11.76, 7.777], [7.307, 10.232, 9.753], [7.459, 7.613, 8.386], [11.932, 9.962, 9.249], [10.998, 4.699, 0.576], [5.559, 1.005, 13.689], [3.039, 9.935, 1.202], [11.511, 7.508, 7.76], [12.25, 11.605, 3.241], [5.153, 5.488, 12.907], [7.504, 7.359, 0.956], [12.848, 9.631, 0.42]]}}, "run_times": ["melt and quench on a learned NEP in LAMMPS, and an anneal on PET-MAD-S 1.6, 6 runs (98 to 102 atoms): 728 to 781 s each on 4 vCPUs (Intel Xeon).", "r²SCAN+rVV10 relaxation in VASP, 6 runs (98 to 102 atoms): 571 to 1,803 s each on 16 vCPUs (AMD EPYC).", "r²SCAN response to a field in VASP, with no result: 5,773 s on 16 vCPUs (AMD EPYC).", "r²SCAN+rVV10 elastic constants in VASP, 6 runs (98 to 102 atoms): 699 to 1,225 s each on 16 vCPUs (AMD EPYC, Intel Xeon).", "HSE06 levels in VASP, 4 runs (98 to 102 atoms): 153 to 203 s each on 16 vCPUs (AMD EPYC, Intel Xeon).", "r²SCAN optical spectrum in VASP, 4 runs (98 to 102 atoms): 574 to 751 s each on 16 vCPUs (AMD EPYC).", "r²SCAN response to a field in VASP, 3 runs (98 to 102 atoms): 2,226 to 4,170 s each on 16 vCPUs (AMD EPYC).", "r²SCAN+rVV10 force constants in VASP, 3 runs (98 to 102 atoms): 678 to 908 s each on 16 vCPUs (AMD EPYC)."]}